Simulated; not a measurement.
{"formula": "Li4PdZrO6", "space_group": "C2", "property": "Bader charges", "method": {"name": "r²SCAN, with Bader's analysis of the density", "program": "our DFT code", "known_error": "In our tests on over 100 crystals, our DFT code's and VASP's mean charges of an element differed by 0.01 e in the median, and by about 0.3 e at most, in perchlorates, where our DFT code's match a calculation with all the electrons."}, "notes": ["A Bader charge is not an oxidation state: in a salt it's usually smaller, and in an alloy it also counts how the atoms share the space.", "Our own script averages the atoms' charges, and gives any maximum of the density on a bond between two like atoms of a non-metal or metalloid to those atoms.", "The remaining notes are on the crystal's structure and ground state.", "In our tests on compounds of Rh, Ir, Pd, Pt or Au with oxygen or a halogen, the gap in r²SCAN was typically 30 to 50% narrower than HSE06's, which may itself be too wide."], "values": {"mean_charges_e": {"Li": 0.9, "Pd": 1.38, "Zr": 2.61, "O": -1.27}, "mean_basin_volumes_Å3": {"Li": 3.0, "Pd": 10.8, "Zr": 9.8, "O": 13.7}}, "structure": {"cell": {"a": 5.182, "b": 9.052, "c": 5.169, "beta": 108.44}, "sites": [["Li", "2a", 0, 0, 0], ["Li", "2a", 0, 0.3028, 0], ["Li", "2a", 0, 0.6201, 0], ["Li", "2b", 0, 0.472, 0.5], ["Pd", "2b", 0, 0.1385, 0.5], ["Zr", "2b", 0, 0.8067, 0.5], ["O", "4c", 0.2304, 0.9772, 0.7404], ["O", "4c", 0.2377, 0.2949, 0.7365], ["O", "4c", 0.2447, 0.1429, 0.2635]], "relaxed_in": "r²SCAN", "starting_structure": "a calculated one from the Open Quantum Materials Database"}, "ground_state": {"method": "r²SCAN", "program": "our DFT code", "energy_above_hull_meV_per_atom": 24, "magnetic_order": "none"}, "run_times": {"this_property": ["Our DFT code, r²SCAN single point with Bader charges (12 atoms, 7×7×7 k-mesh): 30 s on 4 vCPUs (Intel Xeon)."]}}